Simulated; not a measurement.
{"material": "amorphous SiO₂/largely crystalline HfO₂ with an oxide layer of 75% Ta and 25% Ga", "family": "dipole layers between amorphous silica and largely crystalline hafnia", "design": {"dopant": "Ga", "codopant": "Ta", "share": 75}, "added_cations_1e14_per_cm2": {"Ga": 1.81, "Ta": 5.44}, "method": "Learned potentials made this structure. NEP89 quenched the two films, and PET-MAD relaxed them, and then, with every mass set to 25 u, melted the middle of the stack at 5000 K, held it at 3200 K for 4.5 ps, cooled it to 1400 K in 9 ps and then to 100 K, and relaxed it. r²SCAN at 500 eV (PAW, Γ point, dipole correction) then relaxed it for up to 12 steps, towards 0.12 eV/Å. Atoms tagged 0 stayed where the potentials put them, and those tagged 2 moved as one body. The undoped stacks' and crystalline oxides' values were calculated beforehand in the DFT code, with the same PAW files. A threshold shift is the vacuum step of a blank, which is the same stack with a layer of HfO₂, less this stack's.", "check_against_measurements": "This method missed its check: for six elements, differences between mean shifts were 0.32 V off, where 0.25 was allowed and predicting no change gives 0.44. That supports a large change's direction, and not its size. The other quantities are unchecked. No measured shift was compared for Ga.", "limits": "There is no silicon channel, gate metal or fixed charge, and the layer was put at the interface by hand. The potentials have no explicit long-range electrostatics. PET-MAD's energies favour large dipoles more than r²SCAN's do, so it probably exaggerates differences between layers. The slab's free faces can set its gap. The melt's height is fixed by an assumed volume for each oxide, which the added thickness mostly repeats.", "note": "This is one small glass. Its step scatters from glass to glass by 0.6 to 1.2 V, depending on the layer, so only the mean of many is a prediction. A state's shares are as the DFT code divides it among the atoms, and another division would give other shares.", "zero_of_the_shifts": "The blank only adds HfO₂ to HfO₂, which should shift nothing, yet its vacuum step lies 0.26 ± 0.05 V from that of the stack with no layer, for an unknown cause. So the zero of these shifts is unsure by about that much, and those from the blank were mostly more negative than the measured ones. This layer's mean shift is negative from the blank and positive from the stack with no layer, so the calculation doesn't show which way it moves a threshold.", "threshold_shift_of_all_cells_V": {"mean": -0.124, "standard_error": 0.075, "cells": 127, "mean_from_the_stack_with_no_layer": 0.145}, "r2SCAN": {"vacuum_step_hafnia_less_silica_eV": -1.677, "slab_gap_eV": 3.785, "highest_filled_state_shares": {"O": 0.95, "Si": 0.0, "Hf": 0.04, "Ga": 0.0, "Ta": 0.01}, "lowest_empty_state_shares": {"O": 0.38, "Si": 0.02, "Hf": 0.02, "Ga": 0.02, "Ta": 0.57}, "threshold_shift_V": 0.929, "largest_force_left_eV_per_angstrom": 0.114, "dopants": {"Ga": {"effective_coordination_number": 3.85, "oxygen_bond_angstrom": 1.84, "share_of_its_oxygens_on_Si": 0.62, "share_of_its_oxygens_on_Hf": 0.38}, "Ta": {"effective_coordination_number": 5.0, "oxygen_bond_angstrom": 1.928, "share_of_its_oxygens_on_Si": 0.33, "share_of_its_oxygens_on_Hf": 0.52}}, "Si_O_Si_bridges": 40, "oxygens_on_one_Si": 16, "O_O_bonds": 0}, "structure_from_the_learned_potentials": {"cell_angstrom": [10.5, 10.5, 29.0], "elements": "O Si Si O Si Si O O O O O O O O Si Si O Si O O Si O Si O O O O O O O O O Si Si Si Si O Si O O O O O O O O O Si Si Si O O Si O Si Si Si O O Si O Si O O O O O O O O Si O O O O Hf O Hf Hf O O Hf O O Hf O O O O O O O O O Hf O O O O Hf Hf O Hf Hf Hf O O Hf O Hf O O Hf Hf Hf O Hf O Hf Hf O Hf O O O O O O O O O O O O Hf O O Hf O O Hf Hf O O Ga Ta Ga O Ta O O O O O Ta O O Ta Ta Ta O O O O O O O O O O", "tags": "00111101010010011110101010000111100000111001111110000100010111100000100121211221211121122222111212121221122221222221121211111112212111122221121211111111111111111111111111", "positions_angstrom": [[3.792, 8.636, 7.511], [7.759, 6.128, 5.778], [8.531, 0.967, 8.45], [4.112, 8.834, 12.063], [10.18, 8.912, 8.541], [1.633, 9.569, 10.741], [2.529, 9.743, 5.582], [6.429, 4.183, 12.675], [0.84, 8.974, 7.385], [9.649, 7.405, 8.758], [9.82, 1.981, 7.914], [0.315, 0.647, 5.894], [0.237, 9.57, 9.907], [5.934, 2.507, 5.488], [5.158, 8.145, 8.252], [5.165, 10.026, 11.95], [3.874, 5.394, 9.692], [3.074, 1.326, 8.968], [4.845, 0.638, 13.155], [5.305, 6.587, 7.87], [5.494, 9.839, 16.327], [7.894, 6.068, 7.389], [7.029, 2.882, 11.929], [7.062, 10.428, 5.442], [6.007, 2.584, 10.643], [6.581, 5.103, 5.33], [7.075, 1.338, 7.64], [5.059, 8.904, 5.204], [7.426, 7.683, 5.369], [5.114, 8.03, 9.843], [1.159, 9.678, 12.323], [5.309, 0.106, 10.445], [9.801, 5.88, 13.602], [0.003, 4.905, 5.917], [1.467, 10.311, 6.667], [2.9, 5.617, 5.711], [6.392, 8.9, 7.51], [5.436, 4.038, 5.795], [7.205, 1.752, 13.132], [8.549, 3.191, 11.433], [7.652, 0.987, 9.804], [0.161, 3.307, 5.764], [8.515, 2.015, 5.591], [9.044, 5.474, 14.965], [2.618, 0.257, 10.184], [0.504, 4.149, 10.669], [2.822, 2.812, 9.548], [9.466, 4.455, 10.986], [5.952, 1.316, 9.551], [7.073, 1.446, 6.021], [10.377, 5.223, 7.516], [4.625, 1.343, 8.219], [3.629, 8.592, 5.875], [8.741, 5.044, 9.652], [6.535, 8.962, 5.871], [9.963, 1.967, 6.293], [4.356, 5.309, 8.135], [4.363, 0.436, 16.389], [9.2, 5.596, 5.196], [6.417, 0.442, 13.672], [2.291, 8.094, 10.462], [5.424, 5.196, 13.411], [9.005, 9.962, 8.083], [1.372, 5.433, 5.243], [4.016, 4.548, 5.124], [2.956, 5.472, 7.336], [5.168, 4.098, 7.41], [2.117, 0.875, 7.74], [9.222, 5.593, 12.144], [3.246, 7.139, 5.303], [9.157, 5.873, 8.369], [3.938, 4.539, 13.636], [4.305, 7.528, 23.876], [3.361, 4.502, 18.223], [0.808, 10.342, 23.831], [5.97, 10.473, 19.773], [5.88, 9.586, 17.934], [0.807, 3.722, 22.341], [4.308, 8.974, 22.354], [5.692, 6.648, 17.895], [6.059, 5.137, 21.86], [2.586, 5.521, 19.775], [9.745, 6.813, 17.953], [2.546, 9.487, 18.135], [4.306, 3.721, 22.343], [0.449, 1.357, 16.826], [4.128, 2.89, 16.576], [6.059, 10.387, 21.87], [0.806, 5.087, 23.816], [7.805, 10.341, 23.831], [7.809, 5.088, 23.816], [2.557, 5.136, 21.86], [2.764, 5.86, 15.545], [6.402, 1.68, 18.813], [2.535, 0.209, 19.73], [7.804, 2.284, 23.872], [9.317, 4.134, 18.226], [7.804, 7.528, 23.875], [4.442, 3.978, 20.266], [6.056, 6.384, 23.446], [4.262, 8.004, 18.394], [4.305, 2.282, 23.874], [0.807, 8.975, 22.357], [0.495, 2.74, 18.638], [9.339, 7.147, 16.014], [2.558, 2.607, 22.059], [9.557, 7.861, 22.065], [7.807, 8.975, 22.355], [9.556, 10.387, 21.875], [6.075, 5.492, 19.689], [6.056, 7.86, 22.063], [2.556, 10.388, 21.872], [9.556, 6.382, 23.446], [9.555, 1.14, 23.455], [2.556, 6.383, 23.446], [0.804, 6.565, 19.875], [9.483, 5.598, 19.691], [0.807, 2.284, 23.871], [9.617, 10.439, 19.816], [6.056, 1.136, 23.453], [7.615, 7.94, 16.059], [0.917, 8.031, 18.254], [4.338, 9.194, 20.128], [4.273, 1.209, 19.946], [0.898, 4.0, 20.145], [4.325, 6.61, 19.993], [1.073, 4.141, 17.292], [9.556, 2.608, 22.061], [4.311, 10.34, 23.828], [9.546, 9.731, 17.847], [4.308, 5.087, 23.817], [7.791, 9.632, 20.211], [0.617, 8.202, 16.152], [0.807, 1.192, 20.011], [2.599, 1.228, 16.194], [9.557, 5.136, 21.859], [6.055, 2.608, 22.06], [7.805, 3.723, 22.342], [2.557, 7.862, 22.064], [7.719, 3.892, 20.171], [4.497, 2.776, 18.598], [2.556, 1.138, 23.454], [7.762, 6.501, 19.909], [0.807, 7.528, 23.875], [6.084, 6.961, 16.09], [2.682, 4.198, 16.382], [2.291, 4.338, 10.346], [6.205, 4.091, 18.097], [0.924, 9.047, 14.124], [5.969, 5.722, 14.816], [2.215, 7.634, 13.689], [2.575, 6.938, 18.15], [2.563, 5.723, 11.659], [10.015, 7.492, 13.896], [2.441, 5.78, 13.634], [2.077, 2.844, 15.186], [0.738, 9.172, 20.071], [9.393, 0.48, 16.421], [7.764, 2.997, 18.313], [3.896, 7.211, 11.06], [8.167, 1.918, 16.657], [5.063, 6.409, 12.355], [6.601, 10.451, 15.238], [6.651, 9.688, 12.619], [9.125, 1.735, 19.075], [4.82, 8.364, 16.079], [0.739, 5.068, 13.659], [9.764, 10.169, 14.803], [2.496, 1.847, 18.269], [2.009, 10.264, 14.944]]}, "structure_after_r2SCAN": {"cell_angstrom": [10.5, 10.5, 29.0], "elements": "O Si Si O Si Si O O O O O O O O Si Si O Si O O Si O Si O O O O O O O O O Si Si Si Si O Si O O O O O O O O O Si Si Si O O Si O Si Si Si O O Si O Si O O O O O O O O Si O O O O Hf O Hf Hf O O Hf O O Hf O O O O O O O O O Hf O O O O Hf Hf O Hf Hf Hf O O Hf O Hf O O Hf Hf Hf O Hf O Hf Hf O Hf O O O O O O O O O O O O Hf O O Hf O O Hf Hf O O Ga Ta Ga O Ta O O O O O Ta O O Ta Ta Ta O O O O O O O O O O", "tags": "00111101010010011110101010000111100000111001111110000100010111100000100121211221211121122222111212121221122221222221121211111112212111122221121211111111111111111111111111", "positions_angstrom": [[3.792, 8.636, 7.511], [7.759, 6.128, 5.778], [8.568, 0.94, 8.447], [4.164, 8.872, 12.008], [10.17, 8.907, 8.516], [1.642, 9.582, 10.668], [2.529, 9.743, 5.582], [6.564, 4.213, 12.404], [0.84, 8.974, 7.385], [9.649, 7.408, 8.748], [9.82, 1.981, 7.914], [0.315, 0.647, 5.894], [0.23, 9.599, 9.868], [5.934, 2.507, 5.488], [5.158, 8.145, 8.252], [5.248, 10.028, 11.833], [3.909, 5.387, 9.688], [3.097, 1.318, 8.946], [4.999, 0.632, 13.059], [5.305, 6.587, 7.87], [5.867, 9.749, 16.124], [7.894, 6.068, 7.389], [7.131, 2.86, 11.714], [7.062, 10.428, 5.442], [6.079, 2.596, 10.452], [6.581, 5.103, 5.33], [7.075, 1.338, 7.64], [5.059, 8.904, 5.204], [7.426, 7.683, 5.369], [5.116, 8.012, 9.841], [1.25, 9.674, 12.253], [5.337, 0.101, 10.329], [10.025, 5.798, 13.595], [0.003, 4.905, 5.917], [1.467, 10.311, 6.667], [2.9, 5.617, 5.711], [6.392, 8.9, 7.51], [5.436, 4.038, 5.795], [7.322, 1.763, 12.936], [8.663, 3.105, 11.243], [7.693, 0.914, 9.785], [0.161, 3.307, 5.764], [8.515, 2.015, 5.591], [9.257, 5.491, 14.983], [2.647, 0.253, 10.151], [0.564, 4.126, 10.516], [2.866, 2.801, 9.515], [9.552, 4.41, 10.918], [5.994, 1.294, 9.411], [7.073, 1.446, 6.021], [10.377, 5.223, 7.516], [4.625, 1.343, 8.219], [3.629, 8.592, 5.875], [8.751, 5.095, 9.681], [6.535, 8.962, 5.871], [9.963, 1.967, 6.293], [4.356, 5.309, 8.135], [4.741, 0.349, 16.269], [9.2, 5.596, 5.196], [6.596, 0.429, 13.479], [2.294, 8.101, 10.389], [5.552, 5.104, 13.265], [9.008, 9.95, 8.011], [1.372, 5.433, 5.243], [4.016, 4.548, 5.124], [2.956, 5.472, 7.336], [5.168, 4.098, 7.41], [2.117, 0.875, 7.74], [9.387, 5.426, 12.187], [3.246, 7.139, 5.303], [9.157, 5.873, 8.369], [4.111, 4.342, 13.49], [4.745, 7.498, 23.621], [3.862, 4.462, 17.966], [1.248, 10.312, 23.576], [6.405, 10.432, 19.521], [6.312, 9.51, 17.712], [1.247, 3.692, 22.086], [4.748, 8.944, 22.099], [6.072, 6.588, 17.672], [6.499, 5.107, 21.604], [2.995, 5.45, 19.505], [10.086, 6.806, 17.771], [2.926, 9.428, 17.912], [4.746, 3.691, 22.088], [0.87, 1.323, 16.591], [4.594, 2.827, 16.315], [6.499, 10.357, 21.614], [1.246, 5.058, 23.561], [8.245, 10.311, 23.576], [8.249, 5.059, 23.561], [2.997, 5.106, 21.605], [3.198, 5.866, 15.368], [6.865, 1.648, 18.583], [2.964, 0.178, 19.48], [8.244, 2.254, 23.617], [9.776, 4.082, 17.975], [8.244, 7.498, 23.62], [4.902, 3.916, 20.014], [6.496, 6.354, 23.191], [4.65, 7.951, 18.174], [4.745, 2.252, 23.619], [1.247, 8.946, 22.101], [0.941, 2.7, 18.378], [9.597, 7.229, 15.878], [2.998, 2.577, 21.804], [9.997, 7.831, 21.81], [8.247, 8.945, 22.1], [9.996, 10.358, 21.62], [6.468, 5.451, 19.444], [6.496, 7.831, 21.808], [2.996, 10.358, 21.617], [9.996, 6.352, 23.191], [9.995, 1.11, 23.2], [2.996, 6.353, 23.191], [1.212, 6.5, 19.634], [9.87, 5.543, 19.453], [1.247, 2.254, 23.616], [10.051, 10.399, 19.57], [6.496, 1.106, 23.198], [7.836, 7.958, 15.833], [1.318, 7.96, 18.052], [4.767, 9.16, 19.887], [4.713, 1.161, 19.678], [1.359, 3.939, 19.902], [4.722, 6.563, 19.771], [1.578, 4.121, 17.086], [9.996, 2.579, 21.806], [4.751, 10.31, 23.573], [9.969, 9.646, 17.616], [4.748, 5.057, 23.562], [8.227, 9.61, 19.968], [0.995, 8.125, 15.954], [1.224, 1.153, 19.76], [2.997, 1.159, 15.957], [9.998, 5.106, 21.604], [6.495, 2.578, 21.805], [8.246, 3.693, 22.087], [2.997, 7.832, 21.809], [8.193, 3.842, 19.909], [4.957, 2.717, 18.332], [2.997, 1.108, 23.199], [8.155, 6.449, 19.691], [1.247, 7.498, 23.62], [6.374, 6.872, 15.852], [3.172, 4.148, 16.135], [2.34, 4.333, 10.263], [6.643, 4.063, 17.831], [1.224, 8.963, 14.029], [6.176, 5.567, 14.661], [2.46, 7.56, 13.466], [2.979, 6.875, 17.925], [2.545, 5.701, 11.565], [10.258, 7.423, 13.781], [2.683, 5.692, 13.515], [2.468, 2.788, 14.994], [1.154, 9.126, 19.841], [9.767, 0.495, 16.278], [8.195, 2.982, 18.015], [3.868, 7.251, 11.049], [8.532, 1.957, 16.344], [4.972, 6.394, 12.409], [6.896, 10.415, 15.004], [6.761, 9.675, 12.418], [9.568, 1.633, 18.672], [5.127, 8.298, 15.896], [0.971, 5.014, 13.709], [10.075, 10.092, 14.709], [2.93, 1.798, 18.028], [2.369, 10.186, 14.758]]}, "run_times": ["melt and quench of 2 cells with the learned potential PET-MAD, 64 runs (170 atoms): 2,412 to 5,219 s each on 4 vCPUs (AMD EPYC, Intel Xeon).", "r²SCAN relaxation, 128 runs (170 atoms): 120 to 754 s each on 16 vCPUs (AMD EPYC, Intel Xeon).", "HSE06 single point, 4 runs (170 atoms): 473 to 785 s each on 16 vCPUs (AMD EPYC, Intel Xeon)."]}